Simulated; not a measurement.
{"formula": "Sc2RuAg3", "space_group": "P4/mmm", "property": "surface energy and work function", "of": {"face": "(1 0 0)", "terminations": ["Sc2Ag, with RuAg2 at 1.64 Å beneath it as cut", "RuAg2, with Sc2Ag at 1.64 Å beneath it as cut"]}, "method": {"name": "r²SCAN on a slab", "program": "dft", "known_error": "In our r²SCAN tests, work functions were 0.2 eV too low on average and up to 0.7 (37 faces of 16 crystals), and five elements' mean surface energies within 21% of measurement; compounds' are untested."}, "notes": ["The surface stress is rough: in our test on one face of a metal, it went from 0.8 to 1.9 N/m with the mesh and the thickness.", "The cut breaks 21.6 Ag–Ag (2.83 to 3.29 Å), 12.3 Sc–Ag (2.95 Å), 12.3 Sc–Ru (2.77 Å) and 6.2 Sc–Sc (3.29 Å) bonds per nm², for the two new faces together.", "The slab's two sides differ, so its energy and stress are their means, and any pair of numbers is in the order of the terminations.", "The slab is bare and stoichiometric. A learned potential (PET-OMat) chose its cut and starting positions, from which r²SCAN relaxed it, with its middle held. A reconstruction may have been missed, and no other thickness was tried."], "values": {"mean_surface_energy_J_per_m2": 1.66, "work_function_eV": [3.21, 4.03], "mean_tensile_surface_stress_averaged_over_directions_N_per_m": 1.6, "outer_atoms_move_out_from_slab_middle_A": [{"Sc": -0.14, "Ag": 0.07}, {"Ru": -0.35, "Ag": 0.08}]}, "structure": {"cell": {"a": 3.286, "c": 9.883}, "sites": [["Sc", "2g", 0, 0, 0.1532], ["Ru", "1c", 0.5, 0.5, 0], ["Ag", "1b", 0, 0, 0.5], ["Ag", "2h", 0.5, 0.5, 0.3366]], "relaxed_in": "r²SCAN", "starting_structure": "a calculated one, made by putting other elements into a structure from the Materials Project or the Crystallography Open Database and relaxing it with the learned potential PET-OMat", "slab": {"atoms": 30, "thickness_A": 16.4, "surface_cell": {"a": 3.29, "b": 9.88, "gamma": 90.0}}}, "ground_state": {"method": "r²SCAN", "program": "dft", "energy_above_hull_meV_per_atom": 12, "magnetic_order": "none"}, "notes_on_the_results": {"notes": ["Another cut of this face gives 1.6 J/m².", "Another cut of this face gives 1.56 J/m²."]}, "run_times": {"this_property": ["The learned potential PET-OMat, first guess at the structure, which DFT may not use (6 atoms): 9 s on 4 vCPUs (AMD EPYC).", "The learned potential PET-OMat, screening and relaxations of candidate slabs, 3 runs (at most 112 atoms): from 47 s (1 face) to 3.8 min (14 faces) on 16 vCPUs (AMD EPYC), summing to 5.4 min.", "r²SCAN relaxation in a fixed cell, 6 runs (cell with vacuum): from 9 s (12 atoms, 121 k-points, 4 steps) to 90 s (60 atoms, 24 k-points, 6 steps) on 16 vCPUs (AMD EPYC), summing to 5.2 min.", "r²SCAN single point, 4 runs: from 15 s (6 atoms, 2,023 k-points) to 44 s (12 atoms, 289 k-points, cell with vacuum) on 4 vCPUs (AMD EPYC), summing to 2.2 min.", "r²SCAN single point, 8 runs: from 16 s (12 atoms, 1,071 k-points) to 2.0 min (30 atoms, 102 k-points, cell with vacuum) on 16 vCPUs, summing to 7.3 min.", "Together these used 4.9 vCPU-hours.", "These runs were for 6 cuts of its faces together."]}}